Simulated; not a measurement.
{"pair": "Sc–Sn", "atomic_numbers": [21, 50], "series": ["Short-range repulsion between Sc and another atom", "Short-range repulsion between Sn and another atom"], "about": "The energy of two neutral atoms as they're pushed together, over that of the separate atoms in the same method. It sets how an ion scatters and slows in plasma etching, sputtering and implantation. Each value is that of the lowest electronic state found with the nuclei at rest. A real collision can be too fast to stay in that state, and can eject electrons, and in a solid the neighbours change the last few eV.", "method": "All-electron calculations in PySCF, spin-unrestricted, with scalar relativity (spin-free X2C), Gaussian nuclei, density fitting and no spin–orbit coupling. The basis is Dyall's uncontracted all-electron triple-zeta one, to which we added even-tempered diffuse functions, and d and f functions in its gaps. It has no counterpoise correction. Of the functionals, r²SCAN is the main one, and only ωB97M-V has a term for dispersion.", "search": "At each distance r²SCAN searched the spins and the numbers of filled σ, π, δ and φ orbitals, in the like double-zeta basis, with real orbitals and the symmetry C2v. It moved one electron at a time, tried the neighbouring distances' configurations and orbitals, and tried opposite spins on the two atoms. The other methods ranked up to twelve of its configurations within 2 eV of its lowest, in that basis. Its own lowest few and each of theirs were then run in the triple-zeta basis, where each method gives its lowest. They all start from r²SCAN's orbitals, so they can miss a state that it puts higher or lacks, as where Hartree–Fock would part the two spins further, or slide into another of the same symmetry. No solution's stability was tested, so one may be a saddle point, and too high. For each free atom, up to eight within 2 eV were run in every method. A d-block atom was also run from every high-spin filling of its s and d orbitals, and of their hybrids. Under about 100 eV, Hartree–Fock then made a like search of its own for the pair, and gives the lower of its two results. MP2 and CCSD(T) weren't run on that search's states.", "correlated_methods": "CCSD(T) is unrestricted MP2 in the triple-zeta basis, plus the difference between CCSD(T) and MP2 in the double-zeta one, without its highest empty orbitals. For the pair it's the lowest over the configurations that are lowest in r²SCAN, ωB97M-V or MP2. A run with an amplitude over 0.6 has broken down, and isn't counted, for the pair or for an atom. CCSD(T) also needs the same Hartree–Fock determinant in both bases. So under 100 eV it isn't given where a jump in the difference between their MP2 correlation energies suggests otherwise, as at about 0.2% of points. MP2 and CCSD(T) correlate the outer 33 of the 71 electrons, and are given only at distances where a gap still lies between those and the rest. In MP2 tests of four heavy pairs that freeze shallow shells, that raised the repulsion by up to 4% at 20 to 110 eV, and by up to 16% at a few eV.", "formulas": "ZBL, Kr–C and Molière aren't calculations of this pair. They're the general screened Coulomb formulas that simulators of sputtering and implantation use, with the last two on Firsov's screening length, as in SDTrimSP's manual (Mutzke et al., report IPP 2019-02).", "numerical_checks": "A sample of 89 pairs was searched again, about twice as widely. Atoms with open d shells are the hardest to search, and there is one such atom in 39 of those pairs, and two in 14. Of the sample's 1845 distances, the second search was over 0.05 eV lower at 5 (at worst by 0.08 eV, for Mg–La at 2.2 Å, or 4% of its energy of 2.11 eV), and the first at 4 (at worst by 0.12 eV, for Br–Zr at 2 Å, or 7.1% of its energy of -1.67 eV). At 24 test geometries of 12 pairs, a much finer grid, exact integrals on the same density, and dropping fewer nearly dependent functions each moved r²SCAN's repulsion by at most 0.004 eV, and at most 0.7%.", "lab_check": "This sort of pair hasn't been checked against measurements, which we have only for pairs of noble gases. Pairs of noble gases missed our check against 26 curves of 14 pairs, which were fitted to the scattering of fast beams between 1954 and 1974, and mostly come from one review (Leonas, Sov. Phys. Usp. 15, 266 (1973)). At the middles of those curves, from 0.4 to 78 eV, r²SCAN's closest approach is off by a mean 5.4% (the mark was 5%, the signed mean is +3.7% and the worst 13%), CCSD(T)'s by 5.4% and the ZBL formula's by 9.7%. In its changes between pairs, of a mean 0.61 Å, r²SCAN is off by 21% (the mark was a third), with the right sign in 219 of the 222 over 0.1 Å.", "free_atoms_in_r²SCAN": {"Sc": {"spin": 1, "highest_filled_level_eV": -3.69}, "Sn": {"spin": 2, "highest_filled_level_eV": -4.41}}, "energies_eV": [{"distance_Å": 0.25, "r²SCAN": 10768.6, "LDA": 10742.1, "PBE0": 10763.9, "ωB97M-V": 10770.1, "Hartree–Fock": 10785.7, "ZBL": 10788.5, "Kr–C": 10489.1, "Molière": 10533.7}, {"distance_Å": 0.3, "r²SCAN": 7031.1, "LDA": 7010.3, "PBE0": 7027.2, "ωB97M-V": 7031.9, "Hartree–Fock": 7044.5, "MP2": 7037.2, "CCSD(T)": 7038.5, "ZBL": 6980.0, "Kr–C": 6821.1, "Molière": 7105.2}, {"distance_Å": 0.35, "r²SCAN": 4737.6, "LDA": 4721.0, "PBE0": 4734.9, "ωB97M-V": 4738.9, "Hartree–Fock": 4748.5, "MP2": 4742.0, "CCSD(T)": 4743.4, "ZBL": 4714.8, "Kr–C": 4620.2, "Molière": 5014.8}, {"distance_Å": 0.4, "r²SCAN": 3323.2, "LDA": 3308.9, "PBE0": 3321.3, "ωB97M-V": 3324.8, "Hartree–Fock": 3333.7, "MP2": 3327.5, "CCSD(T)": 3328.8, "ZBL": 3293.8, "Kr–C": 3228.6, "Molière": 3653.6}, {"distance_Å": 0.45, "r²SCAN": 2409.0, "LDA": 2396.1, "PBE0": 2407.5, "ωB97M-V": 2410.6, "Hartree–Fock": 2419.4, "MP2": 2413.5, "CCSD(T)": 2414.7, "ZBL": 2364.2, "Kr–C": 2313.4, "Molière": 2723.3}, {"distance_Å": 0.5, "r²SCAN": 1798.0, "LDA": 1786.7, "PBE0": 1797.0, "ωB97M-V": 1799.9, "Hartree–Fock": 1808.8, "MP2": 1802.4, "CCSD(T)": 1803.8, "ZBL": 1734.9, "Kr–C": 1692.4, "Molière": 2064.4}, {"distance_Å": 0.6, "r²SCAN": 1027.7, "LDA": 1018.8, "PBE0": 1026.8, "ωB97M-V": 1029.2, "Hartree–Fock": 1036.2, "MP2": 1030.4, "CCSD(T)": 1031.5, "ZBL": 984.0, "Kr–C": 952.4, "Molière": 1229.2}, {"distance_Å": 0.7, "r²SCAN": 595.8, "LDA": 589.6, "PBE0": 595.4, "ωB97M-V": 597.4, "Hartree–Fock": 603.0, "MP2": 597.6, "CCSD(T)": 598.8, "ZBL": 588.1, "Kr–C": 564.6, "Molière": 756.1}, {"distance_Å": 0.8, "r²SCAN": 366.7, "LDA": 361.8, "PBE0": 366.5, "ωB97M-V": 368.1, "Hartree–Fock": 372.9, "MP2": 367.7, "CCSD(T)": 368.8, "ZBL": 365.3, "Kr–C": 348.0, "Molière": 475.6}, {"distance_Å": 0.9, "r²SCAN": 237.3, "LDA": 233.3, "PBE0": 237.3, "ωB97M-V": 238.6, "Hartree–Fock": 243.2, "MP2": 238.0, "CCSD(T)": 239.2, "ZBL": 233.9, "Kr–C": 220.9, "Molière": 304.1}, {"distance_Å": 1.0, "r²SCAN": 159.0, "LDA": 155.5, "PBE0": 159.0, "ωB97M-V": 160.2, "Hartree–Fock": 164.6, "MP2": 159.6, "CCSD(T)": 160.7, "ZBL": 153.5, "Kr–C": 143.4, "Molière": 196.9}, {"distance_Å": 1.1, "r²SCAN": 108.1, "LDA": 105.0, "PBE0": 108.3, "ωB97M-V": 109.2, "Hartree–Fock": 113.6, "MP2": 108.7, "CCSD(T)": 109.7, "ZBL": 102.9, "Kr–C": 94.63, "Molière": 128.8}, {"distance_Å": 1.2, "r²SCAN": 73.48, "LDA": 70.72, "PBE0": 73.78, "ωB97M-V": 74.5, "Hartree–Fock": 78.96, "MP2": 73.87, "CCSD(T)": 75.0, "ZBL": 70.28, "Kr–C": 63.28, "Molière": 84.94}, {"distance_Å": 1.3, "r²SCAN": 49.42, "LDA": 47.01, "PBE0": 49.8, "ωB97M-V": 50.39, "Hartree–Fock": 54.88, "MP2": 49.97, "CCSD(T)": 50.84, "ZBL": 48.81, "Kr–C": 42.76, "Molière": 56.41}, {"distance_Å": 1.4, "r²SCAN": 33.18, "LDA": 30.96, "PBE0": 33.6, "ωB97M-V": 34.09, "Hartree–Fock": 38.14, "MP2": 33.2, "CCSD(T)": 34.33, "ZBL": 34.43, "Kr–C": 29.13, "Molière": 37.69}, {"distance_Å": 1.5, "r²SCAN": 21.93, "LDA": 19.85, "PBE0": 22.3, "ωB97M-V": 22.76, "Hartree–Fock": 26.38, "MP2": 21.85, "CCSD(T)": 22.86, "ZBL": 24.63, "Kr–C": 19.97, "Molière": 25.31}, {"distance_Å": 1.6, "r²SCAN": 14.27, "LDA": 12.43, "PBE0": 14.66, "ωB97M-V": 15.08, "Hartree–Fock": 18.42, "MP2": 14.22, "CCSD(T)": 15.14, "ZBL": 17.86, "Kr–C": 13.77, "Molière": 17.08}, {"distance_Å": 1.8, "r²SCAN": 5.513, "LDA": 4.054, "PBE0": 5.941, "ωB97M-V": 6.352, "Hartree–Fock": 9.259, "MP2": 5.559, "CCSD(T)": 6.31, "ZBL": 9.714, "Kr–C": 6.636, "Molière": 7.858}, {"distance_Å": 2.0, "r²SCAN": 1.358, "LDA": 0.147, "PBE0": 1.816, "ωB97M-V": 2.269, "Hartree–Fock": 4.729, "MP2": 1.575, "CCSD(T)": 2.151, "ZBL": 5.496, "Kr–C": 3.241, "Molière": 3.662}, {"distance_Å": 2.2, "r²SCAN": -0.487, "LDA": -1.546, "PBE0": -0.03, "ωB97M-V": 0.448, "Hartree–Fock": 1.749, "MP2": 0.281, "CCSD(T)": 0.266, "ZBL": 3.209, "Kr–C": 1.6, "Molière": 1.723}, {"distance_Å": 2.4, "r²SCAN": -1.463, "LDA": -2.454, "PBE0": -1.129, "ωB97M-V": -0.744, "Hartree–Fock": 0.166, "MP2": -0.644, "CCSD(T)": -0.803, "ZBL": 1.921, "Kr–C": 0.797, "Molière": 0.818}], "closest_approach": {"about": "The turning point of a head-on collision with that energy in the centre-of-mass frame, by interpolating each method's energies.", "values": [{"energy_eV": 1, "distance_Å": {"r²SCAN": 2.029, "LDA": 1.94, "PBE0": 2.073, "ωB97M-V": 2.129, "Hartree–Fock": 2.265, "MP2": 2.073, "CCSD(T)": 2.107, "ZBL": 2.666, "Kr–C": 2.335, "Molière": 2.346}, "formulas'_errors_in_%_of_r²SCAN's_distance": {"ZBL": 31.4, "Kr–C": 15.1, "Molière": 15.6}, "of_the_methods_but_Hartree–Fock": {"spread_in_%_of_r²SCAN's_distance": 9.3, "against_ZBL": "all stop the atoms closer together"}}, {"energy_eV": 3, "distance_Å": {"r²SCAN": 1.901, "LDA": 1.841, "PBE0": 1.925, "ωB97M-V": 1.95, "Hartree–Fock": 2.106, "MP2": 1.903, "CCSD(T)": 1.944, "ZBL": 2.226, "Kr–C": 2.022, "Molière": 2.053}, "formulas'_errors_in_%_of_r²SCAN's_distance": {"ZBL": 17.1, "Kr–C": 6.3, "Molière": 8.0}, "of_the_methods_but_Hartree–Fock": {"spread_in_%_of_r²SCAN's_distance": 5.8, "against_ZBL": "all stop the atoms closer together"}}, {"energy_eV": 10, "distance_Å": {"r²SCAN": 1.679, "LDA": 1.644, "PBE0": 1.688, "ωB97M-V": 1.697, "Hartree–Fock": 1.777, "MP2": 1.678, "CCSD(T)": 1.697, "ZBL": 1.79, "Kr–C": 1.687, "Molière": 1.738}, "formulas'_errors_in_%_of_r²SCAN's_distance": {"ZBL": 6.6, "Kr–C": 0.5, "Molière": 3.5}, "of_the_methods_but_Hartree–Fock": {"spread_in_%_of_r²SCAN's_distance": 3.2, "against_ZBL": "all stop the atoms closer together"}}, {"energy_eV": 30, "distance_Å": {"r²SCAN": 1.425, "LDA": 1.407, "PBE0": 1.428, "ωB97M-V": 1.432, "Hartree–Fock": 1.465, "MP2": 1.424, "CCSD(T)": 1.433, "ZBL": 1.441, "Kr–C": 1.392, "Molière": 1.457}, "formulas'_errors_in_%_of_r²SCAN's_distance": {"ZBL": 1.1, "Kr–C": -2.3, "Molière": 2.3}, "of_the_methods_but_Hartree–Fock": {"spread_in_%_of_r²SCAN's_distance": 1.8, "against_ZBL": "all stop the atoms closer together"}}, {"energy_eV": 100, "distance_Å": {"r²SCAN": 1.12, "LDA": 1.113, "PBE0": 1.121, "ωB97M-V": 1.123, "Hartree–Fock": 1.135, "MP2": 1.122, "CCSD(T)": 1.124, "ZBL": 1.107, "Kr–C": 1.087, "Molière": 1.161}, "formulas'_errors_in_%_of_r²SCAN's_distance": {"ZBL": -1.2, "Kr–C": -3.0, "Molière": 3.6}, "of_the_methods_but_Hartree–Fock": {"spread_in_%_of_r²SCAN's_distance": 1.1, "against_ZBL": "all stop the atoms farther apart"}}, {"energy_eV": 300, "distance_Å": {"r²SCAN": 0.845, "LDA": 0.842, "PBE0": 0.845, "ωB97M-V": 0.846, "Hartree–Fock": 0.85, "MP2": 0.846, "CCSD(T)": 0.846, "ZBL": 0.843, "Kr–C": 0.832, "Molière": 0.903}, "formulas'_errors_in_%_of_r²SCAN's_distance": {"ZBL": -0.2, "Kr–C": -1.5, "Molière": 6.9}, "of_the_methods_but_Hartree–Fock": {"spread_in_%_of_r²SCAN's_distance": 0.6, "against_ZBL": "they disagree on the sign"}}, {"energy_eV": 1000, "distance_Å": {"r²SCAN": 0.605, "LDA": 0.603, "PBE0": 0.605, "ωB97M-V": 0.605, "Hartree–Fock": 0.606, "MP2": 0.605, "CCSD(T)": 0.606, "ZBL": 0.597, "Kr–C": 0.591, "Molière": 0.642}, "formulas'_errors_in_%_of_r²SCAN's_distance": {"ZBL": -1.3, "Kr–C": -2.3, "Molière": 6.1}, "of_the_methods_but_Hartree–Fock": {"spread_in_%_of_r²SCAN's_distance": 0.4, "against_ZBL": "all stop the atoms farther apart"}}, {"energy_eV": 3000, "distance_Å": {"r²SCAN": 0.4154, "LDA": 0.4147, "PBE0": 0.4153, "ωB97M-V": 0.4155, "Hartree–Fock": 0.4159, "MP2": 0.4156, "CCSD(T)": 0.4157, "ZBL": 0.4137, "Kr–C": 0.4107, "Molière": 0.4332}, "formulas'_errors_in_%_of_r²SCAN's_distance": {"ZBL": -0.4, "Kr–C": -1.1, "Molière": 4.3}, "of_the_methods_but_Hartree–Fock": {"spread_in_%_of_r²SCAN's_distance": 0.2, "against_ZBL": "all stop the atoms farther apart"}}]}, "momentum_transfer_cross_section": {"about": "The classical scattering integral of 1 − cos θ over the impact area, at that energy in the centre-of-mass frame, by our own quadrature. A calculated curve counts only where it's positive, so the pair's attraction is left out. The nuclear stopping is the energy that the moving atom loses to one at rest, integrated over the impact area, and so is that area times half its loss in a head-on collision. It's for the elements' mean masses, and leaves out electronic stopping.", "values": [{"energy_eV": 100, "area_Å²": {"r²SCAN": 4.64, "LDA": 4.57, "PBE0": 4.65, "ωB97M-V": 4.66, "Hartree–Fock": 4.79, "MP2": 4.65, "CCSD(T)": 4.68, "ZBL": 4.52, "Kr–C": 4.33, "Molière": 4.87}, "formulas'_errors_in_%_of_r²SCAN's_area": {"ZBL": -2.7, "Kr–C": -6.8, "Molière": 4.8}, "nuclear_stopping": {"Sc on Sn": {"energy_in_the_laboratory_eV": 138, "eV_Å²": {"r²SCAN": 255.0, "ZBL": 248.0}}, "Sn on Sc": {"energy_in_the_laboratory_eV": 364, "eV_Å²": {"r²SCAN": 674.0, "ZBL": 656.0}}}}, {"energy_eV": 300, "area_Å²": {"r²SCAN": 2.76, "LDA": 2.73, "PBE0": 2.75, "ωB97M-V": 2.76, "Hartree–Fock": 2.79, "MP2": 2.76, "CCSD(T)": 2.77, "ZBL": 2.69, "Kr–C": 2.62, "Molière": 3.05}, "formulas'_errors_in_%_of_r²SCAN's_area": {"ZBL": -2.2, "Kr–C": -4.9, "Molière": 10.8}, "nuclear_stopping": {"Sc on Sn": {"energy_in_the_laboratory_eV": 414, "eV_Å²": {"r²SCAN": 454.0, "ZBL": 444.0}}, "Sn on Sc": {"energy_in_the_laboratory_eV": 1092, "eV_Å²": {"r²SCAN": 1200.0, "ZBL": 1170.0}}}}, {"energy_eV": 1000, "area_Å²": {"r²SCAN": 1.43, "LDA": 1.42, "PBE0": 1.43, "ωB97M-V": 1.43, "Hartree–Fock": 1.43, "MP2": 1.43, "CCSD(T)": 1.43, "ZBL": 1.41, "Kr–C": 1.38, "Molière": 1.63}, "formulas'_errors_in_%_of_r²SCAN's_area": {"ZBL": -1.4, "Kr–C": -3.5, "Molière": 14.6}, "nuclear_stopping": {"Sc on Sn": {"energy_in_the_laboratory_eV": 1379, "eV_Å²": {"r²SCAN": 783.0, "ZBL": 773.0}}, "Sn on Sc": {"energy_in_the_laboratory_eV": 3641, "eV_Å²": {"r²SCAN": 2070.0, "ZBL": 2040.0}}}}, {"energy_eV": 3000, "area_Å²": {"r²SCAN": 0.722, "LDA": 0.719, "PBE0": 0.721, "ωB97M-V": 0.722, "Hartree–Fock": 0.724, "MP2": 0.723, "CCSD(T)": 0.723, "ZBL": 0.707, "Kr–C": 0.696, "Molière": 0.801}, "formulas'_errors_in_%_of_r²SCAN's_area": {"ZBL": -2.0, "Kr–C": -3.6, "Molière": 11.1}, "nuclear_stopping": {"Sc on Sn": {"energy_in_the_laboratory_eV": 4136, "eV_Å²": {"r²SCAN": 1190.0, "ZBL": 1170.0}}, "Sn on Sc": {"energy_in_the_laboratory_eV": 10922, "eV_Å²": {"r²SCAN": 3140.0, "ZBL": 3080.0}}}}]}, "electronic_states": {"about": "In r²SCAN. The screening is the energy as a share of the bare nuclei's repulsion. The spin is the excess of electrons with one spin over those with the other, or 2S. Where S² is well over S(S + 1), the determinant mixes several spin states, and its spin needn't be the true ground state's. Other methods' spins are given where their lowest configuration's differs. A dipole is positive if the second atom's end is. The next configuration's energy is over the lowest's, and is given only where one that was run lies within 1 eV. It has to differ in its numbers of σ, π, δ or φ electrons, or of doubly filled orbitals.", "values": [{"distance_Å": 0.25, "screening": 0.178, "electrons": "28 σ, 29 π, 12 δ, 2 φ", "spin": 1, "S²": 1.37, "highest_filled_level_eV": -2.08, "dipole_D": 0.52, "spin_in_other_methods": {"Hartree–Fock": 3}, "next_configuration_eV": 0.53, "starts_tried": 22}, {"distance_Å": 0.3, "screening": 0.14, "electrons": "30 σ, 29 π, 12 δ", "spin": 1, "S²": 0.75, "highest_filled_level_eV": -3.51, "dipole_D": 2.23, "next_configuration_eV": 0.54, "starts_tried": 17}, {"distance_Å": 0.35, "screening": 0.11, "electrons": "29 σ, 30 π, 12 δ", "spin": 3, "S²": 3.75, "highest_filled_level_eV": -4.41, "dipole_D": 1.6, "starts_tried": 14}, {"distance_Å": 0.4, "screening": 0.0879, "electrons": "29 σ, 30 π, 12 δ", "spin": 3, "S²": 3.76, "highest_filled_level_eV": -3.95, "dipole_D": 1.85, "next_configuration_eV": 0.52, "starts_tried": 11}, {"distance_Å": 0.45, "screening": 0.0717, "electrons": "29 σ, 30 π, 12 δ", "spin": 3, "S²": 3.76, "highest_filled_level_eV": -3.61, "dipole_D": 1.8, "spin_in_other_methods": {"LDA": 1, "ωB97M-V": 1}, "next_configuration_eV": 0.09, "starts_tried": 15}, {"distance_Å": 0.5, "screening": 0.0595, "electrons": "29 σ, 30 π, 12 δ", "spin": 3, "S²": 3.76, "highest_filled_level_eV": -3.18, "dipole_D": -3.77, "spin_in_other_methods": {"LDA": 1, "ωB97M-V": 1, "CCSD(T)": 1}, "next_configuration_eV": 0.09, "starts_tried": 18}, {"distance_Å": 0.6, "screening": 0.0408, "electrons": "30 σ, 30 π, 11 δ", "spin": 3, "S²": 3.76, "highest_filled_level_eV": -3.76, "dipole_D": -3.75, "spin_in_other_methods": {"LDA": 1}, "next_configuration_eV": 0.21, "starts_tried": 21}, {"distance_Å": 0.7, "screening": 0.0276, "electrons": "30 σ, 30 π, 11 δ", "spin": 3, "S²": 3.76, "highest_filled_level_eV": -3.21, "dipole_D": -2.44, "starts_tried": 25}, {"distance_Å": 0.8, "screening": 0.0194, "electrons": "30 σ, 30 π, 11 δ", "spin": 3, "S²": 3.77, "highest_filled_level_eV": -2.26, "dipole_D": -1.76, "next_configuration_eV": 0.05, "starts_tried": 24}, {"distance_Å": 0.9, "screening": 0.0141, "electrons": "30 σ, 31 π, 10 δ", "spin": 3, "S²": 3.77, "highest_filled_level_eV": -3.67, "dipole_D": -3.86, "next_configuration_eV": 0.74, "starts_tried": 19}, {"distance_Å": 1.0, "screening": 0.0105, "electrons": "30 σ, 31 π, 10 δ", "spin": 3, "S²": 3.77, "highest_filled_level_eV": -3.68, "dipole_D": -4.7, "starts_tried": 18}, {"distance_Å": 1.1, "screening": 0.00787, "electrons": "30 σ, 31 π, 10 δ", "spin": 3, "S²": 3.77, "highest_filled_level_eV": -3.64, "dipole_D": -5.25, "next_configuration_eV": 0.63, "starts_tried": 20}, {"distance_Å": 1.2, "screening": 0.00583, "electrons": "30 σ, 32 π, 9 δ", "spin": 1, "S²": 0.76, "highest_filled_level_eV": -3.97, "dipole_D": -6.8, "spin_in_other_methods": {"Hartree–Fock": 5}, "next_configuration_eV": 0.24, "starts_tried": 23}, {"distance_Å": 1.3, "screening": 0.00425, "electrons": "30 σ, 32 π, 9 δ", "spin": 1, "S²": 0.77, "highest_filled_level_eV": -3.73, "dipole_D": -6.55, "next_configuration_eV": 0.64, "starts_tried": 16}, {"distance_Å": 1.4, "screening": 0.00307, "electrons": "30 σ, 32 π, 9 δ", "spin": 1, "S²": 0.77, "highest_filled_level_eV": -3.1, "dipole_D": -6.28, "next_configuration_eV": 0.15, "starts_tried": 19}, {"distance_Å": 1.5, "screening": 0.00218, "electrons": "31 σ, 32 π, 8 δ", "spin": 1, "S²": 0.75, "highest_filled_level_eV": -3.88, "dipole_D": -2.52, "next_configuration_eV": 0.36, "starts_tried": 18}, {"distance_Å": 1.6, "screening": 0.00151, "electrons": "31 σ, 32 π, 8 δ", "spin": 1, "S²": 0.75, "highest_filled_level_eV": -3.89, "dipole_D": -2.27, "next_configuration_eV": 0.72, "starts_tried": 15}, {"distance_Å": 1.8, "screening": 0.000656, "electrons": "31 σ, 32 π, 8 δ", "spin": 1, "S²": 0.76, "highest_filled_level_eV": -3.98, "dipole_D": -2.22, "starts_tried": 15}, {"distance_Å": 2.0, "screening": 0.00018, "electrons": "31 σ, 32 π, 8 δ", "spin": 1, "S²": 0.78, "highest_filled_level_eV": -4.16, "dipole_D": -3.44, "spin_in_other_methods": {"Hartree–Fock": 3}, "next_configuration_eV": 0.6, "starts_tried": 16}, {"distance_Å": 2.2, "screening": -7.09e-05, "electrons": "31 σ, 32 π, 8 δ", "spin": 1, "S²": 0.84, "highest_filled_level_eV": -3.78, "dipole_D": -4.48, "spin_in_other_methods": {"Hartree–Fock": 3}, "next_configuration_eV": 0.12, "starts_tried": 20}, {"distance_Å": 2.4, "screening": -0.000232, "electrons": "32 σ, 31 π, 8 δ", "spin": 1, "S²": 1.13, "highest_filled_level_eV": -4.06, "dipole_D": -3.32, "spin_in_other_methods": {"PBE0": 3, "ωB97M-V": 3, "Hartree–Fock": 3, "MP2": 3, "CCSD(T)": 3}, "next_configuration_eV": 0.16, "starts_tried": 19}]}, "convergence_with_the_basis": [{"distance_Å": 0.4, "r²SCAN_eV": {"double_zeta": 3363.7, "triple_zeta": 3323.2, "quadruple_zeta": 3317.4}, "triple_over_quadruple_in_%": 0.2}, {"distance_Å": 0.9, "r²SCAN_eV": {"double_zeta": 244.0, "triple_zeta": 237.3, "quadruple_zeta": 236.6}, "triple_over_quadruple_in_%": 0.3}, {"distance_Å": 1.4, "r²SCAN_eV": {"double_zeta": 33.96, "triple_zeta": 33.18, "quadruple_zeta": 33.04}, "triple_over_quadruple_in_%": 0.4}, {"distance_Å": 1.8, "r²SCAN_eV": {"double_zeta": 5.626, "triple_zeta": 5.513, "quadruple_zeta": 5.481}, "triple_over_quadruple_in_%": 0.6}], "against_VASP": {"about": "How close VASP's PAW files can come. These are other runs than those above: r²SCAN without spin and with Fermi smearing of 0.3 eV, for the pair and its atoms, so that both codes treat spin and occupations alike. The values are free energies. VASP had its PBE-made files, a cubic box of 11 Å and the stated cutoff. Its error is against PySCF with all electrons, and includes those of its frozen cores, its overlapping spheres, its cutoff and its box, and that of PySCF's basis. The box's reached 3.5% in tests with Cs, at 3 eV. VASP's error is given as a percentage only where the all-electron repulsion is over 3 eV. A null is a run that didn't converge or finish, as VASP's may not where its spheres overlap far.", "values": [{"distance_Å": 0.9, "all_electrons_eV": 237.6, "VASP_eV": {"Sc and Sn at 400 eV": 25.55, "Sc_sv and Sn_d at 400 eV": 195.6, "Sc_sv_GW and Sn_sv_GW at 900 eV": 287.2}, "error_in_%": {"Sc and Sn at 400 eV": -89.2, "Sc_sv and Sn_d at 400 eV": -17.7, "Sc_sv_GW and Sn_sv_GW at 900 eV": 20.9}}, {"distance_Å": 1.0, "all_electrons_eV": 159.3, "VASP_eV": {"Sc and Sn at 400 eV": 20.53, "Sc_sv and Sn_d at 400 eV": 124.5, "Sc_sv_GW and Sn_sv_GW at 900 eV": 181.3}, "error_in_%": {"Sc and Sn at 400 eV": -87.1, "Sc_sv and Sn_d at 400 eV": -21.9, "Sc_sv_GW and Sn_sv_GW at 900 eV": 13.8}}, {"distance_Å": 1.1, "all_electrons_eV": 108.4, "VASP_eV": {"Sc and Sn at 400 eV": 17.45, "Sc_sv and Sn_d at 400 eV": 81.53, "Sc_sv_GW and Sn_sv_GW at 900 eV": 115.7}, "error_in_%": {"Sc and Sn at 400 eV": -83.9, "Sc_sv and Sn_d at 400 eV": -24.8, "Sc_sv_GW and Sn_sv_GW at 900 eV": 6.8}}, {"distance_Å": 1.2, "all_electrons_eV": 73.55, "VASP_eV": {"Sc and Sn at 400 eV": 15.2, "Sc_sv and Sn_d at 400 eV": 55.32, "Sc_sv_GW and Sn_sv_GW at 900 eV": 75.48}, "error_in_%": {"Sc and Sn at 400 eV": -79.3, "Sc_sv and Sn_d at 400 eV": -24.8, "Sc_sv_GW and Sn_sv_GW at 900 eV": 2.6}}, {"distance_Å": 1.3, "all_electrons_eV": 49.49, "VASP_eV": {"Sc and Sn at 400 eV": 13.2, "Sc_sv and Sn_d at 400 eV": 38.64, "Sc_sv_GW and Sn_sv_GW at 900 eV": 49.89}, "error_in_%": {"Sc and Sn at 400 eV": -73.3, "Sc_sv and Sn_d at 400 eV": -21.9, "Sc_sv_GW and Sn_sv_GW at 900 eV": 0.8}}, {"distance_Å": 1.4, "all_electrons_eV": 33.02, "VASP_eV": {"Sc and Sn at 400 eV": 11.23, "Sc_sv and Sn_d at 400 eV": 27.24, "Sc_sv_GW and Sn_sv_GW at 900 eV": 33.02}, "error_in_%": {"Sc and Sn at 400 eV": -66.0, "Sc_sv and Sn_d at 400 eV": -17.5, "Sc_sv_GW and Sn_sv_GW at 900 eV": 0.0}}, {"distance_Å": 1.5, "all_electrons_eV": 21.83, "VASP_eV": {"Sc and Sn at 400 eV": 9.243, "Sc_sv and Sn_d at 400 eV": 19.12, "Sc_sv_GW and Sn_sv_GW at 900 eV": 21.75}, "error_in_%": {"Sc and Sn at 400 eV": -57.7, "Sc_sv and Sn_d at 400 eV": -12.4, "Sc_sv_GW and Sn_sv_GW at 900 eV": -0.4}}, {"distance_Å": 1.6, "all_electrons_eV": 14.25, "VASP_eV": {"Sc and Sn at 400 eV": 7.302, "Sc_sv and Sn_d at 400 eV": 13.22, "Sc_sv_GW and Sn_sv_GW at 900 eV": 14.17}, "error_in_%": {"Sc and Sn at 400 eV": -48.7, "Sc_sv and Sn_d at 400 eV": -7.2, "Sc_sv_GW and Sn_sv_GW at 900 eV": -0.5}}, {"distance_Å": 1.8, "all_electrons_eV": 5.528, "VASP_eV": {"Sc and Sn at 400 eV": 3.701, "Sc_sv and Sn_d at 400 eV": 5.612, "Sc_sv_GW and Sn_sv_GW at 900 eV": 5.502}, "error_in_%": {"Sc and Sn at 400 eV": -33.0, "Sc_sv and Sn_d at 400 eV": 1.5, "Sc_sv_GW and Sn_sv_GW at 900 eV": -0.5}}, {"distance_Å": 2.0, "all_electrons_eV": 1.312, "VASP_eV": {"Sc and Sn at 400 eV": 0.812, "Sc_sv and Sn_d at 400 eV": 1.437, "Sc_sv_GW and Sn_sv_GW at 900 eV": 1.313}}, {"distance_Å": 2.2, "all_electrons_eV": -0.768, "VASP_eV": {"Sc and Sn at 400 eV": -0.955, "Sc_sv and Sn_d at 400 eV": -0.698, "Sc_sv_GW and Sn_sv_GW at 900 eV": -0.752}}]}, "run_times": ["a free atom's levels in PySCF, in r²SCAN and then Hartree–Fock, to choose its frozen core, 2 runs (1 atoms): 9 to 15 s each on 16 vCPUs (AMD EPYC).", "all-electron runs of a free atom in PySCF: a search of its configurations in r²SCAN, and then LDA, PBE0, ωB97M-V, Hartree–Fock, MP2 and CCSD(T), 2 runs (1 atoms): 42 to 44 s each on 16 vCPUs (AMD EPYC).", "all-electron runs of the pair at each distance in PySCF: a search of its configurations in r²SCAN, and then LDA, PBE0, ωB97M-V, Hartree–Fock, MP2 and CCSD(T) (2 atoms): 4,583 s on 32 vCPUs (AMD EPYC).", "a search of the pair's configurations, in all-electron Hartree–Fock in PySCF (2 atoms): 3,325 s on 16 vCPUs (Intel Xeon).", "all-electron runs of a free atom in PySCF, from each high-spin filling of its s and d orbitals: r²SCAN, LDA, PBE0, ωB97M-V, Hartree–Fock, MP2 and CCSD(T) (1 atoms): 57 s on 16 vCPUs (AMD EPYC).", "all-electron r²SCAN single points without spin in PySCF, of the pair and its atoms (2 atoms): 251 s on 16 vCPUs (AMD EPYC)."]}